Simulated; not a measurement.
{"formula": "Ta2O5", "space_group": "C2/c", "property": "surface energy and band edges", "of": {"face": "(2 0 -1)", "termination": "O, with O (out of 3 O) at 0.17 Å, Ta at 1.24 Å, O at 2.33 Å, 2 O (out of 3 O) at 2.49 Å and Ta at 3.57 Å beneath it as cut"}, "method": {"name": "r²SCAN on a slab, with HSE06 for the band edges that are marked so", "program": "dft", "known_error": "In our tests on ten faces, ionisation energies were on average 0.4 eV off in HSE06 and 0.8 in r²SCAN, and up to 1.1 and 1.7 too low (MgO), and seven faces' affinities 0.3 and 0.4 eV off on average, and up to 0.9 and 1.2; the surface energy is untested."}, "notes": ["The band edges are the crystal's own, and leave out the face's states in the gap.", "The cut isn't flat, but goes round some atoms.", "The cut breaks 22.2 Ta–O (1.99 to 2.15 Å) bonds per nm², for the two new faces together.", "The slab is bare and stoichiometric. A learned potential (PET-OMat) chose its cut and starting positions, from which r²SCAN relaxed it, with its middle held. A reconstruction may have been missed.", "The values leave out spin–orbit coupling.", "The remaining notes are on the crystal's structure and ground state.", "In a wide-gap oxide of Ti, V, Nb, Ta, Mo or W, the gap in r²SCAN is typically 0 to 15% below the measured edge of absorption, by our tests."], "caution": "Some of these results are doubtful; see the notes after them.", "structure": {"cell": {"a": 12.82, "b": 4.867, "c": 5.534, "beta": 103.83}, "sites": [["Ta", "8f", 0.1402, 0.2463, 0.2654], ["O", "4e", 0, 0.1031, 0.25], ["O", "8f", 0.1102, 0.4453, 0.9751], ["O", "8f", 0.2049, 0.0706, 0.6275]], "relaxed_in": "r²SCAN", "starting_structure": "a calculated one from the Open Quantum Materials Database", "slab": {"atoms": 70, "thickness_A": 23.3, "surface_cell": {"a": 4.87, "b": 7.79, "gamma": 71.8}}}, "values": {"surface_energy_J_per_m2": 1.33, "ionisation_energy_eV": 9.65, "electron_affinity_eV": 5.98, "ionisation_energy_hse06_eV": 10.52, "electron_affinity_hse06_eV": 5.79, "gap_at_face_eV": 3.4, "filled_surface_states_above_valence_top_eV": 0.27, "tensile_surface_stress_averaged_over_directions_N_per_m": -2.3, "outer_atoms_move_out_from_slab_middle_A": {"O": -2.49}}, "measured": ["Measured on Ta2O5 (phase not stated): electron affinity 3.3 eV."], "ground_state": {"method": "r²SCAN", "program": "dft", "energy_above_hull_meV_per_atom": 0, "magnetic_order": "none"}, "notes_on_the_results": {"notes": ["Relaxing forms new Ta–O bonds of 1.90 Å in place of severed ones.", "It moves O atoms by up to 3.0 Å, so the values are of a face that has rearranged, and may no longer end as it was cut."]}, "run_times": {"this_property": ["The learned potential PET-OMat, first guess at the structure, which DFT may not use (14 atoms): 9 s on 4 vCPUs (AMD EPYC).", "The learned potential PET-OMat, screening and relaxations of candidate slabs, 3 runs (at most 128 atoms): from 91 s (1 face) to 8.8 min (16 faces) on 16 vCPUs, summing to 17 min.", "r²SCAN relaxation in a fixed cell (28 atoms, 12 k-points, cell with vacuum, 5 steps): 5 s on one H100 GPU.", "r²SCAN relaxation in a fixed cell, 5 runs (12 k-points, cell with vacuum): from 20 s (42 atoms, 3 steps) to 5.0 min (42 atoms, 7 steps) on 16 vCPUs, summing to 10 min.", "r²SCAN single point, 6 runs: from 5 s (14 atoms, 80 k-points) to 20 s (28 atoms, 9 k-points, cell with vacuum) on 4 vCPUs, summing to 77 s.", "r²SCAN single point, 6 runs (cell with vacuum): from 7 s (28 atoms, 15 k-points) to 56 s (70 atoms, 15 k-points) on 16 vCPUs (AMD EPYC), summing to 1.9 min.", "r²SCAN single point with band energies, 3 runs (cell with vacuum): from 29 s (42 atoms, 20 k-points, bands at 28 k-points) to 2.3 min (70 atoms, 15 k-points, bands at 29 k-points) on 16 vCPUs (AMD EPYC), summing to 3.4 min.", "r²SCAN single point with band energies, 2 runs (14 atoms, bands at 1 k-point): 4 s (48 k-points) and 12 s (36 k-points) on 4 vCPUs.", "HSE06 single point with band energies (14 atoms, 36 k-points, bands at 4 k-points): 53 s on 16 vCPUs (Intel Xeon).", "HSE06 single point, 3 runs (cell with vacuum): from 1.7 min (28 atoms, 6 k-points) to 6.4 min (42 atoms, 6 k-points) on 16 vCPUs, summing to 11 min.", "Together these used 12 vCPU-hours and 5 s of an H100.", "These runs were for 3 cuts of its faces together."]}}